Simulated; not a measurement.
{"formula": "Cs2Pt(CN)4", "space_group": "Imma", "property": "relaxed structure and formation energy", "method": {"name": "r²SCAN", "program": "dft", "known_error": "On compounds other than oxides and halides in our tests, it missed measured formation enthalpies by 0.06 eV per atom and volumes by 1.6% on average. Its competing phases and elements may have used any of our builds. Put on one zero, their energies agreed within 0.13 meV per atom in nine of ten, but about one magnetic run in fifty ended in another state."}, "notes": ["A learned potential took the relaxation's first steps, and DFT finished it. No distortion of lower symmetry was looked for, except any that an order of spins or orbitals brings, so the crystal may be unstable against one.", "The values with spin–orbit coupling rest on a further run, with no atom moved. All the others leave it out.", "The hull is built from a list of measured and predicted phases of these elements, in the same method. Most of those were relaxed by a learned potential and then loosely by DFT, which in a few left the potential's cell as it was.", "In our tests the cohesive energies of 22 transition metals missed by 0.4 eV per atom on average, and a compound carries its elements' errors in proportion.", "A label such as Cs1 counts that element's sites, in the structure's order.", "The formation energy is relative to bcc Cs, fcc Pt, graphite and N₂ molecules.", "Our list of phases has no other structure of this formula, so none was compared.", "The gap in r²SCAN is typically 20 to 30% too narrow, by our tests.", "With spin–orbit coupling a gap in r²SCAN is usually too narrow, so it needn't be nearer the real one than the gap without."], "structure": {"cell": {"a": 7.956, "b": 11.516, "c": 11.478}, "sites": [["Cs", "4a", 0, 0, 0], ["Cs", "4e", 0, 0.25, 0.7161], ["Pt", "4c", 0.25, 0.25, 0.25], ["C", "8g", 0.25, 0.0779, 0.25], ["C", "8i", 0.2336, 0.25, 0.078], ["N", "8g", 0.25, 0.5232, 0.25], ["N", "8i", 0.2162, 0.25, 0.9773]], "relaxed_in": "r²SCAN", "before_relaxation": {"source": "a guess, made by putting other elements into another crystal's structure, and relaxing or resizing it with learned potentials", "space_group": "Imma", "cell": {"a": 8.064, "b": 11.531, "c": 11.533}, "sites": [["Cs", "4a", 0, 0, 0], ["Cs", "4e", 0, 0.25, 0.7202], ["Pt", "4c", 0.25, 0.25, 0.25], ["C", "8g", 0.25, 0.0772, 0.25], ["C", "8i", 0.2325, 0.25, 0.0781], ["N", "8g", 0.25, 0.5236, 0.25], ["N", "8i", 0.2147, 0.25, 0.9781]]}}, "values": {"formation_energy_eV_per_atom": -0.285, "energy_above_hull_meV_per_atom": 0, "cohesive_energy_eV_per_atom": 5.44, "band_gap_eV": 3.09, "gap_is_direct": true, "least_direct_gap_eV": 3.09, "density_g_per_cm3": 3.57, "volume_Å3_per_atom": 23.9, "magnetic_order": "none", "formation_energy_with_spin_orbit_eV_per_atom": -0.281, "band_gap_with_spin_orbit_eV": 2.87, "least_direct_gap_with_spin_orbit_eV": 2.87, "dimensions_of_bonding": 3, "is_polar": false, "nearest_neighbours_Å": {"C–N": 1.16, "Pt–C": 1.98, "Cs–N": 3.17}, "neighbours": {"Cs1": "8 N (4 at 3.36 and 4 at 3.50 Å) and 8 C (4 at 3.54 and 4 at 3.60 Å)", "Cs2": "8 N (2 at 3.17, 4 at 3.31 and 2 at 3.46 Å) [CsN₈ cube]", "Pt": "4 C at 1.98 Å [PtC₄ square]", "C1 and C2": "1 N at 1.16 Å, 1 Pt at 1.98 Å (N–C–Pt 177 to 180°) and 2 Cs at 3.54 to 3.60 Å", "N1 and N2": "1 C at 1.16 Å and 4 Cs at 3.17 to 3.50 Å"}, "shortest_distances_of_other_pairs_Å": {"Pt–Pt": 3.98}, "lowest_mixture_of_other_formulas": [{"formula": "CsC2N3", "space_group": "P1", "share_of_atoms": 0.545, "formation_energy_eV_per_atom": -0.25, "structure_is_from": "our own calculations"}, {"formula": "Cs2CN2", "space_group": "C2/m", "share_of_atoms": 0.227, "formation_energy_eV_per_atom": -0.566, "structure_is_from": "the Materials Project"}, {"formula": "C", "share_of_atoms": 0.136}, {"formula": "Pt", "share_of_atoms": 0.091}], "energy_above_that_mixture_meV_per_atom": -20}, "notes_on_the_results": {"notes": ["The relaxed crystal is itself among the listed phases, one built by analogy with a form of Rb₂PtC₄N₄.", "No moments survive from a start with parallel spins.", "The band gap is direct, at the zone-boundary point k = (0, 1, 0). Here k is in the reciprocal axes of the conventional cell."]}, "run_times": {"relaxation_and_ground_state": ["The learned potential PET-MAD, first guess at the structure, which DFT may not use (22 atoms): 16 s on 4 vCPUs (AMD EPYC).", "r²SCAN single point, 2 runs (22 atoms): 15 s (16 k-points) and 18 s (3×3×3 k-mesh, spin-polarised) on 4 vCPUs.", "r²SCAN single point (22 atoms, 96 k-points): 10 s on 16 vCPUs (AMD EPYC).", "r²SCAN relaxation (22 atoms, 3×3×3 k-mesh, 5 steps): 11 s on 16 vCPUs (AMD EPYC).", "r²SCAN single point with band energies (22 atoms, 3×3×3 k-mesh, bands at 37 k-points): 11 s on 16 vCPUs (AMD EPYC).", "r²SCAN single point with band energies (22 atoms, 3×3×3 k-mesh, bands at 8 k-points): 10 s on 4 vCPUs (AMD EPYC).", "r²SCAN+SOC single point with band energies, 2 runs (22 atoms, 16 k-points): 14 s (bands at 7 k-points) and 16 s (with a search for the band edges over many further k-points) on 16 vCPUs (AMD EPYC).", "Together these used 20 vCPU-minutes."]}}